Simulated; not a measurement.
{"formula": "Sr2Ru3O8", "space_group": "C2/m", "property": "surface energy and band edges", "of": {"face": "(1 1 0)", "termination": "O, with O at 0.47 Å and Sr at 0.65 Å beneath it as cut"}, "method": {"name": "r²SCAN on a slab, with HSE06 for the band edges that are marked so", "program": "dft", "known_error": "Magnets with a gap are untested, and on ten faces of other crystals ionisation energies were on average 0.8 eV too low in r²SCAN and 0.4 eV off in HSE06, and up to 1.7 and 1.1 too low."}, "notes": ["The slab was started in the crystal's magnetic order, and no other was tried at the face.", "The band edges are the crystal's own, and leave out the face's states in the gap.", "The moments are sizes, for each element's outermost atoms, however deep those lie. Each is within a sphere whose radius is about 0.4 of its atom's shortest bond, so a change in that bond at the face changes the value by that alone.", "The cut breaks 6.1 Ru–O (1.97 Å) and 6.1 Sr–O (2.44 Å) bonds per nm², for the two new faces together.", "The slab's atoms weren't shaken in DFT, so any distortion that orders the orbitals at the face may have been missed. In our tests with a U on six faces whose ions have a choice of orbitals, shaking lowered two surface energies, by 12 and 23%.", "The slab is bare and stoichiometric. A learned potential (PET-OMat) chose its cut and starting positions, from which r²SCAN relaxed it, with its middle held. A reconstruction may have been missed.", "The remaining notes are on the crystal's structure and ground state.", "r²SCAN can choose the wrong magnetic order, or give one to a crystal that really has none."], "caution": "The crystal's structure or ground state is in some doubt; see the notes after the results.", "structure": {"cell": {"a": 11.507, "b": 6.345, "c": 5.272, "beta": 110.9}, "sites": [["Sr", "4i", 0.2804, 0, 0.8296], ["Ru", "2a", 0, 0, 0], ["Ru", "4h", 0, 0.2569, 0.5], ["O", "4i", 0.0929, 0, 0.4059], ["O", "4i", 0.3993, 0, 0.529], ["O", "8j", 0.0982, 0.2154, 0.8869]], "relaxed_in": "r²SCAN", "starting_structure": "a calculated one, made by putting other elements into a structure from the Materials Project or the Crystallography Open Database and relaxing it with the learned potential PET-OMat", "slab": {"atoms": 52, "thickness_A": 21.9, "surface_cell": {"a": 5.27, "b": 6.57, "gamma": 71.8}}}, "values": {"surface_energy_J_per_m2": 1.01, "ionisation_energy_eV": 3.82, "electron_affinity_eV": 3.32, "ionisation_energy_hse06_eV": 4.74, "electron_affinity_hse06_eV": 2.84, "gap_at_face_eV": 0.32, "empty_surface_states_below_conduction_bottom_eV": 0.17, "tensile_surface_stress_averaged_over_directions_N_per_m": 1.4, "outer_atoms_move_out_from_slab_middle_A": {"O": -0.14}, "moment_within_spheres_of_topmost_atoms_μB": {"Ru": 0.01}, "their_moment_within_spheres_in_the_crystal_μB": {"Ru": 1.04}}, "ground_state": {"method": "r²SCAN", "program": "dft", "energy_above_hull_meV_per_atom": 39, "magnetic_order": "antiferromagnetic"}, "notes_on_the_results": {"notes": ["The remaining notes are on the crystal's structure and ground state.", "Without a U, the gap in r²SCAN of a compound with moments on an open d shell can be several times too narrow.", "The ground state leaves out spin–orbit coupling, which is strong on Ru, and can change or remove the moments, and with them the order and any gap."]}, "run_times": {"this_property": ["The learned potential PET-OMat, first guess at the structure, which DFT may not use (26 atoms): 12 s on 4 vCPUs (AMD EPYC).", "The learned potential PET-OMat, screening and relaxations of candidate slabs, 4 runs: from 85 s (at most 96 atoms, 1 face) to 9.3 min (at most 200 atoms, 9 faces) on 16 vCPUs (AMD EPYC), summing to 17 min.", "r²SCAN relaxation in a fixed cell, 3 runs (spin-polarised, cell with vacuum): from 83 s (26 atoms, 20 k-points, 8 steps) to 6.0 min (104 atoms, 6 k-points, 15 steps) on 16 vCPUs (AMD EPYC), summing to 9.6 min.", "r²SCAN relaxation in a fixed cell (52 atoms, 10 k-points, spin-polarised, cell with vacuum, 6 steps): 5 s on one H100 GPU.", "r²SCAN single point, 5 runs (spin-polarised): from 35 s (26 atoms, 126 k-points) to 2.4 min (26 atoms, 99 k-points, cell with vacuum) on 16 vCPUs (AMD EPYC), summing to 8.3 min.", "r²SCAN single point (26 atoms, 99 k-points, spin-polarised): 1.8 min on 4 vCPUs (Intel Xeon 6975P-C).", "r²SCAN relaxation in a fixed cell, 3 runs (spin-polarised, cell with vacuum): from 2.1 min (78 atoms, 10 k-points, 5 steps) to 6.1 min (156 atoms, 6 k-points, 5 steps) on 16 vCPUs (AMD EPYC), summing to 12 min.", "r²SCAN single point, 6 runs (spin-polarised, cell with vacuum): from 39 s (26 atoms, 16 k-points) to 6.1 min (52 atoms, 99 k-points) on 16 vCPUs (AMD EPYC), summing to 15 min.", "r²SCAN single point with band energies, 5 runs (spin-polarised): from 11 s (26 atoms, 24 k-points, bands at 1 k-point) to 7.7 min (156 atoms, 9 k-points, bands at 14 k-points, cell with vacuum) on 16 vCPUs (AMD EPYC), summing to 18 min.", "HSE06 single point with band energies (26 atoms, 24 k-points, bands at 6 k-points, spin-polarised): 83 s on 16 vCPUs (AMD EPYC).", "HSE06 single point, 3 runs (spin-polarised, cell with vacuum): from 3.2 min (26 atoms, 16 k-points) to 17 min (104 atoms, 4 k-points) on 16 vCPUs (AMD EPYC), summing to 29 min.", "Together these used 30 vCPU-hours and 5 s of an H100.", "These runs were for 3 cuts of its faces together."]}}